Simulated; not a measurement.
{"formula": "Ca2Mg3Pt2", "space_group": "C2/m", "property": "relaxed structure and formation energy", "method": {"name": "r²SCAN", "program": "our DFT code", "known_error": "On alloys and other crystals with few anions or none in our tests, it missed measured formation enthalpies by 0.05 eV per atom and volumes by 1.5% on average. Its competing phases and elements may have used any of our builds. Put on one zero, their energies agreed within 0.13 meV per atom in nine of ten, but about one magnetic run in fifty ended in another state."}, "notes": ["A learned potential took the relaxation's first steps, and DFT finished it. No distortion of lower symmetry was looked for, except any that an order of spins or orbitals brings, so the crystal may be unstable against one.", "The values with spin–orbit coupling rest on a further run, with no atom moved. All the others leave it out. In our tests on six compounds, our DFT code and VASP differed by 0.01 eV per atom on average in the coupling's effect on the formation energy.", "The hull is built from a list of measured and predicted phases of these elements, in the same method. Most of those were relaxed by a learned potential and then loosely by DFT, which in a few left the potential's cell as it was.", "In our tests the cohesive energies of 22 transition metals missed by 0.4 eV per atom on average, and a compound carries its elements' errors in proportion.", "The states at the Fermi level are averaged over about 0.1 eV.", "A label such as Mg1 counts that element's sites, in the structure's order.", "The formation energy is relative to fcc Ca, hcp Mg and fcc Pt.", "Our list of phases has no other structure of this formula, so none was compared."], "structure": {"cell": {"a": 10.523, "b": 4.239, "c": 7.614, "beta": 113.48}, "sites": [["Ca", "4i", 0.3539, 0, 0.2059], ["Mg", "2a", 0, 0, 0], ["Mg", "4i", 0.141, 0, 0.4374], ["Pt", "4i", 0.3552, 0, 0.7904]], "relaxed_in": "r²SCAN", "before_relaxation": {"source": "a calculated one from the Alexandria database", "space_group": "C2/m", "cell": {"a": 10.571, "b": 4.265, "c": 7.639, "beta": 113.36}, "sites": [["Ca", "4i", 0.3545, 0, 0.2058], ["Mg", "2a", 0, 0, 0], ["Mg", "4i", 0.1393, 0, 0.4376], ["Pt", "4i", 0.3534, 0, 0.7896]]}}, "values": {"formation_energy_eV_per_atom": -0.738, "energy_above_hull_meV_per_atom": 26, "cohesive_energy_eV_per_atom": 3.69, "band_gap_eV": 0.0, "states_at_fermi_level_per_eV_per_atom": 0.47, "unenhanced_sommerfeld_coefficient_mJ_per_K2_per_mol_of_atoms": 1.1, "density_g_per_cm3": 5.79, "volume_Å3_per_atom": 22.25, "magnetic_order": "none", "formation_energy_with_spin_orbit_eV_per_atom": -0.712, "band_gap_with_spin_orbit_eV": 0.0, "states_at_fermi_level_with_spin_orbit_per_eV_per_atom": 0.49, "dimensions_of_bonding": 3, "is_polar": false, "nearest_neighbours_Å": {"Mg–Pt": 2.72, "Ca–Pt": 3.05}, "neighbours": {"Ca": "4 Pt (1 at 3.05, 2 at 3.06 and 1 at 3.17 Å), 8 Mg at 3.35 to 3.53 Å and 2 Ca at 3.69 Å", "Mg1": "4 Pt at 2.72 Å, 2 Mg at 3.06 Å and 6 Ca (4 at 3.35 and 2 at 3.42 Å)", "Mg2": "3 Pt (1 at 2.73 and 2 at 2.75 Å), 4 Mg (2 at 2.99, 1 at 3.06 and 1 at 3.46 Å) and 5 Ca (1 at 3.36, 2 at 3.43 and 2 at 3.53 Å)", "Pt": "5 Mg (2 at 2.72, 1 at 2.73 and 2 at 2.75 Å) and 4 Ca (1 at 3.05, 2 at 3.06 and 1 at 3.17 Å)"}, "shortest_distances_of_other_pairs_Å": {"Pt–Pt": 3.42}, "lowest_mixture_of_other_formulas": [{"formula": "CaMg2Pt", "space_group": "Pnma", "share_of_atoms": 0.571, "formation_energy_eV_per_atom": -0.683, "structure_is_by_analogy": true}, {"formula": "CaMgPt", "space_group": "Pnma", "share_of_atoms": 0.429, "formation_energy_eV_per_atom": -0.872, "structure_is_by_analogy": true}], "energy_above_that_mixture_meV_per_atom": 26}, "notes_on_the_results": {"notes": ["The relaxed crystal is itself among the listed phases, one from Alexandria.", "No moments survive from a start with parallel spins."]}, "run_times": {"relaxation_and_ground_state": ["The learned potential PET-MAD, first guess at the structure, which DFT may not use (7 atoms): 15 s on 4 vCPUs (AMD EPYC).", "Our DFT code, r²SCAN single point, 3 runs (7 atoms): from 12 s (240 k-points, light settings) to 20 s (240 k-points, spin-polarised, light settings) on 4 vCPUs (AMD EPYC), summing to 48 s.", "Our DFT code, r²SCAN single point (7 atoms, 576 k-points): 11 s on 16 vCPUs (AMD EPYC).", "Our DFT code, r²SCAN relaxation, 2 runs (7 atoms, 4 steps): 11 s (240 k-points) and 14 s (576 k-points) on 16 vCPUs (AMD EPYC).", "Our DFT code, r²SCAN single point with band energies (7 atoms, 288 k-points, bands at 424 k-points): 13 s on 16 vCPUs (AMD EPYC).", "Our DFT code, r²SCAN single point with density of states (7 atoms, 135 k-points, 1,080-point k-mesh for the density of states): 9 s on 16 vCPUs (AMD EPYC).", "Our DFT code, r²SCAN+SOC single point with density of states (7 atoms, 135 k-points, 1,080-point k-mesh for the density of states): 30 s on 16 vCPUs (AMD EPYC).", "Together these used 28 vCPU-minutes."]}}